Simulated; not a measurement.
{"series": "surface segregation, as the crystal changes (dopant: Al; its sublattice: cation sites; face: (111)B-2×2; cover: none)", "what_changes": "the crystal", "about": "These values are gathered from the members' own records, and the series may have further members that aren't given here. A pair of members is compared in the methods that have both. The methods disagree on it if two put it in opposite orders, each by more than any stated margin, and it's otherwise too close to tell if one is within that margin. Signs are counted likewise. A percentage is null where the mean size is within the margin. Agreement between methods doesn't show that they're right.", "quantities": [{"quantity": "the segregation energy from a deep layer to the lowest site in the outermost layer of the atoms that it replaces, with any cover left in place, in eV", "methods_and_checks": ["Plane-wave PAW DFT on slabs in the DFT code, with no zero-point terms. The structures were relaxed with r²SCAN+rVV10, and any other method is a single point on those. This sort of step missed our check against measurements. Against 6 measured segregation enthalpies on Si(001) and Ge(001), r²SCAN+rVV10 was off by 0.29 eV on average (53% of their mean size), and too low in 4. On the same structures the error was 0.30 eV (53%) in HSE06-D3(BJ), 0.26 eV (47%) in rev-vdW-DF2, 0.28 eV (51%) in RPBE. Of 9 differences over 0.3 eV between those cases, r²SCAN+rVV10 had the right sign in 8, and was off by 0.39 eV (72%) on average. The references are all one laboratory's, from growth that may not have reached equilibrium, and no compound was checked. RPBE has no dispersion term, so can put a state that dispersion binds, as it does a large adsorbed molecule, far too high. The methods' agreement is therefore also counted without it. "], "members": [{"member": "GaAs", "r²SCAN+rVV10": 0.0, "HSE06-D3(BJ)": 0.0, "rev-vdW-DF2": 0.02, "RPBE": 0.02, "ωB97M-V": 0.0}, {"member": "InAs", "r²SCAN+rVV10": -0.07, "HSE06-D3(BJ)": -0.12, "rev-vdW-DF2": -0.04, "RPBE": -0.09, "ωB97M-V": -0.1}], "agreement": {"margin": 0.03, "all methods but RPBE": {"on_each_member's_sign": {"agree": 1, "disagree": 0, "too_close_to_tell": 1}, "on_each_pair's_order": {"agree": 1, "disagree": 0}}, "all methods": {"on_each_member's_sign": {"agree": 1, "disagree": 0, "too_close_to_tell": 1}, "on_each_pair's_order": {"agree": 1, "disagree": 0}}, "HSE06-D3(BJ) against r²SCAN+rVV10": {"on_each_member's_sign": {"agree": 1, "disagree": 0, "too_close_to_tell": 1}, "on_each_pair's_order": {"agree": 1, "disagree": 0}, "mean_difference": -0.025, "mean_absolute_difference_as_percent_of_the_mean_size": 71.4, "mean_absolute_difference_in_changes_between_members_as_percent_of_their_mean_size": 71.4}, "rev-vdW-DF2 against r²SCAN+rVV10": {"on_each_member's_sign": {"agree": 1, "disagree": 0, "too_close_to_tell": 1}, "on_each_pair's_order": {"agree": 1, "disagree": 0}, "mean_difference": 0.025, "mean_absolute_difference_as_percent_of_the_mean_size": 71.4, "mean_absolute_difference_in_changes_between_members_as_percent_of_their_mean_size": 14.3}, "ωB97M-V against r²SCAN+rVV10": {"on_each_member's_sign": {"agree": 1, "disagree": 0, "too_close_to_tell": 1}, "on_each_pair's_order": {"agree": 1, "disagree": 0}, "mean_difference": -0.015, "mean_absolute_difference_as_percent_of_the_mean_size": 42.9, "mean_absolute_difference_in_changes_between_members_as_percent_of_their_mean_size": 42.9}, "RPBE against r²SCAN+rVV10": {"on_each_member's_sign": {"agree": 1, "disagree": 0, "too_close_to_tell": 1}, "on_each_pair's_order": {"agree": 1, "disagree": 0}, "mean_difference": 0.0, "mean_absolute_difference_as_percent_of_the_mean_size": 57.1, "mean_absolute_difference_in_changes_between_members_as_percent_of_their_mean_size": 57.1}}}, {"quantity": "the segregation energy from a deep layer to the lowest site in the second outermost layer of the atoms that it replaces, with any cover left in place, in eV", "methods_and_checks": ["Plane-wave PAW DFT on slabs in the DFT code, with no zero-point terms. The structures were relaxed with r²SCAN+rVV10, and any other method is a single point on those. This sort of step missed our check against measurements. Against 6 measured segregation enthalpies on Si(001) and Ge(001), r²SCAN+rVV10 was off by 0.29 eV on average (53% of their mean size), and too low in 4. On the same structures the error was 0.30 eV (53%) in HSE06-D3(BJ), 0.26 eV (47%) in rev-vdW-DF2, 0.28 eV (51%) in RPBE. Of 9 differences over 0.3 eV between those cases, r²SCAN+rVV10 had the right sign in 8, and was off by 0.39 eV (72%) on average. The references are all one laboratory's, from growth that may not have reached equilibrium, and no compound was checked. RPBE has no dispersion term, so can put a state that dispersion binds, as it does a large adsorbed molecule, far too high. The methods' agreement is therefore also counted without it. "], "members": [{"member": "GaAs", "r²SCAN+rVV10": -0.01, "HSE06-D3(BJ)": -0.01, "rev-vdW-DF2": 0.0, "RPBE": 0.0, "ωB97M-V": -0.01}, {"member": "InAs", "r²SCAN+rVV10": 0.09, "HSE06-D3(BJ)": 0.09, "rev-vdW-DF2": 0.08, "RPBE": 0.06, "ωB97M-V": 0.09}], "agreement": {"margin": 0.03, "all methods but RPBE": {"on_each_member's_sign": {"agree": 1, "disagree": 0, "too_close_to_tell": 1}, "on_each_pair's_order": {"agree": 1, "disagree": 0}}, "all methods": {"on_each_member's_sign": {"agree": 1, "disagree": 0, "too_close_to_tell": 1}, "on_each_pair's_order": {"agree": 1, "disagree": 0}}, "HSE06-D3(BJ) against r²SCAN+rVV10": {"on_each_member's_sign": {"agree": 1, "disagree": 0, "too_close_to_tell": 1}, "on_each_pair's_order": {"agree": 1, "disagree": 0}, "mean_difference": 0.0, "mean_absolute_difference_as_percent_of_the_mean_size": 0.0, "mean_absolute_difference_in_changes_between_members_as_percent_of_their_mean_size": 0.0}, "rev-vdW-DF2 against r²SCAN+rVV10": {"on_each_member's_sign": {"agree": 1, "disagree": 0, "too_close_to_tell": 1}, "on_each_pair's_order": {"agree": 1, "disagree": 0}, "mean_difference": 0.0, "mean_absolute_difference_as_percent_of_the_mean_size": 20.0, "mean_absolute_difference_in_changes_between_members_as_percent_of_their_mean_size": 20.0}, "ωB97M-V against r²SCAN+rVV10": {"on_each_member's_sign": {"agree": 1, "disagree": 0, "too_close_to_tell": 1}, "on_each_pair's_order": {"agree": 1, "disagree": 0}, "mean_difference": 0.0, "mean_absolute_difference_as_percent_of_the_mean_size": 0.0, "mean_absolute_difference_in_changes_between_members_as_percent_of_their_mean_size": 0.0}, "RPBE against r²SCAN+rVV10": {"on_each_member's_sign": {"agree": 1, "disagree": 0, "too_close_to_tell": 1}, "on_each_pair's_order": {"agree": 1, "disagree": 0}, "mean_difference": -0.01, "mean_absolute_difference_as_percent_of_the_mean_size": 40.0, "mean_absolute_difference_in_changes_between_members_as_percent_of_their_mean_size": 40.0}}}]}